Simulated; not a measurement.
{"property": "XPS core-level shifts at a defect", "host": "rutile TiO₂", "formula": "TiO2", "space_group": "P4_2/mnm", "defect": "Hg on a site of Ti", "symbol": "Hg_Ti(-2)", "charge": -2, "series": ["Core-level shifts of the host's atoms around a guest on a site of Ti in rutile TiO₂"], "method": "Every value is calculated by DFT, and not measured, in the plane-wave PAW program VASP 6.6.1. The cell has 144 sites, on a lattice from r²SCAN in our DFT code, with one mean-value k-point, a cutoff of 410 eV and the PAW files Hg, O and Ti_sv. The start is the lowest state of this charge in an earlier search of many sites, shapes and spins, in r²SCAN and HSE06. Its relaxation is in the meta-GGA r²SCAN, as a closed shell. That state's bonds, charges and core levels are used to choose at most three atoms, within 5.5 Å of the defect. On that structure, r²SCAN, the screened hybrid HSE06 and the GGA PBEsol give each one's binding energy as the difference of two total energies (ΔSCF), without and with a whole core hole. Its electron leaves the cell, the valence electrons relax, and the atoms and the other core electrons are held. The hole has no spin, and there is no spin–orbit coupling. Such an energy holds a constant of the PAW file, so only its shift is given, from a reference in the same supercell. Our own code aligns each cell with the perfect one by its far atoms' core levels, and takes out the potential of a charged defect's images, as Kumagai and Oba's point charges (Phys. Rev. B 89, 195205) in the crystal's calculated static permittivity. Bader charges are from critic2, with the smooth valence density summed in the whole density's basins, so they can differ from all-electron ones. The warm-ups start from neutral atoms' density, which in a charged cell draws a harmless warning from VASP's mixer (BRMIX).", "definitions": "A positive shift is to a higher binding energy. It's that between two peaks of one sample, with one Fermi level, in the limit of few defects. A defect that moves the Fermi level also moves all the peaks together, which isn't counted. A charged defect's own potential is counted, with no screening by free carriers or by a nearby defect of the other sign. The initial-state part is from the Kohn–Sham core level in the ground state, and the screening part is the rest, which is negative where the electrons screen the hole better than at the reference. The final state is the one that an SCF with a closed shell reached, and there are no satellites, widths or intensities. Few atoms lie beside a dilute defect, so a shift doesn't show that its peak could be seen. A small v is a vacancy.", "lab_check": "This method missed its lab check, whose mark was a mean miss of 25%. On 36 shifts of a host's atom with one or two known bonds changed, r²SCAN's mean miss was 0.63 eV, or 56% of the measured shifts' mean size (59% in HSE06 and 52% in PBEsol). Of the 34 that were measured at 0.3 eV or more, it gave 33 the right sign and 1 almost no shift, but it gave the smaller shift of Si–H in silicon the wrong sign. All are lines of O, C, Si, Ge or As, so no metal's line was checked, and none was measured at a lone defect in a bulk crystal. They are of the same bond at a surface, at an interface or in a film, where its strain, screening and charge differ. Our shift was too large in 13 of the 14 where our defect was charged (mostly O–H), and too small in 15 of the 22 where it was neutral. On 6 shifts between two forms of a guest, mostly in heavily doped or implanted samples, r²SCAN's mean miss was 2.55 eV (89%), with every sign right. Most of that miss is from two shifts in SiO₂ between forms of opposite charge, which it made about 2.5 times too large.", "known_error": "In our tests in r²SCAN, a cell about twice as large moved 35 shifts at 16 charged defects by a mean 0.02 eV (1.5% of their mean size) and at most 0.08, and 12 shifts at 6 neutral ones by a mean 0.04 eV (6%) and at most 0.15, at a deep defect in silicon. A cutoff of 600 eV with harder PAW files for the light elements moved 20 shifts by a mean 0.01 eV (0.7%). Like atoms' core levels in the perfect cells differ by up to 0.04 eV, and mostly by under 0.01, so a shift of under 0.1 eV means little. Searching 47 defects again, with three times the random moves, found a state that was over 0.1 eV lower at 5 of their 154 stable charges (3%), all in oxides.", "notes": ["Hg's own line isn't given, as this defect is the reference for Hg's other forms in this crystal."], "lines": [{"line": "O 1s", "atom": "O3", "which": "the O whose bonds the defect changes most, or one of several such, which is on or near a site of its own, 2.1 Å from the nearest part of the defect", "neighbours_in_r²SCAN": "2 Ti at 1.86 to 1.87 Å and 1 Hg at 2.14 Å", "Bader_charge_in_r²SCAN_e": -1.08, "against": "the line of O in the perfect crystal", "shift_eV": {"r²SCAN": 0.1, "HSE06": 0.04, "PBEsol": 0.16}, "agreement_between_methods": "The three methods don't settle the sign, as at least one is within 0.1 eV of zero. They span 0.12 eV.", "parts_in_r²SCAN_eV": {"initial_state": 0.16, "screening": -0.06}, "alignment_and_images_included_in_r²SCAN_eV": 0.01, "reference_sites_in_r²SCAN": [{"neighbours": "3 Ti at 1.95 to 1.98 Å", "Bader_charge_e": -1.17}]}, {"line": "Ti 2p", "atom": "Ti8", "which": "of the Ti at and around the defect, the one with the largest initial-state shift, which is on or near a site of its own, 3.0 Å from the nearest part of the defect", "neighbours_in_r²SCAN": "6 O at 1.86 to 2.00 Å", "Bader_charge_in_r²SCAN_e": 2.31, "against": "the line of Ti in the perfect crystal", "shift_eV": {"r²SCAN": -0.38, "HSE06": -0.42, "PBEsol": -0.34}, "agreement_between_methods": "The three methods agree on the sign. They span 0.08 eV, or 21% of their mean size.", "parts_in_r²SCAN_eV": {"initial_state": -0.33, "screening": -0.05}, "alignment_and_images_included_in_r²SCAN_eV": 0.01, "reference_sites_in_r²SCAN": [{"neighbours": "6 O at 1.95 to 1.98 Å", "Bader_charge_e": 2.34}]}], "structure_in_r²SCAN": {"shape": "One Hg lies on a 6-fold site of Ti, with 6 O at 2.14 to 2.29 Å.", "largest_force_eV_per_Å": 0.02, "nearest_and_most_shifted_atoms": {"columns": "atom, x, y and z (Å from the defect's middle), Bader charge (e), and initial-state shift (eV; O 1s and Ti 2p) from its own site in the perfect crystal, or for one of the defect's own atoms from its reference", "rows": ["Hg1 0.000 0.000 0.000 +1.20 –", "O2 -1.510 1.517 0.002 -1.08 +0.16", "O3 1.518 -1.508 0.001 -1.08 +0.16", "O4 -1.005 -1.005 1.786 -1.09 -0.14", "O5 -1.003 -1.004 -1.787 -1.09 -0.14", "O6 1.009 1.010 1.784 -1.09 -0.14", "O7 1.011 1.011 -1.783 -1.09 -0.14", "Ti8 0.006 0.005 -2.988 +2.31 -0.33", "Ti9 0.002 0.002 2.989 +2.32 -0.33", "O10 -3.164 -1.375 0.001 -1.19 +0.08", "O11 -1.378 -3.166 0.001 -1.19 +0.08", "O12 3.171 1.382 0.002 -1.18 +0.08", "O13 1.385 3.173 0.001 -1.18 +0.08", "Ti14 -2.289 -2.289 -1.473 +2.31 -0.24", "Ti15 -2.292 -2.290 1.474 +2.31 -0.24", "Ti16 2.295 2.294 1.476 +2.31 -0.24", "Ti17 2.299 2.296 -1.471 +2.31 -0.24"]}, "primitive_cell_Å": ["0.0000 0.0000 2.9532", "4.5962 0.0000 0.0000", "0.0000 4.5962 0.0000"], "supercell_matrix": [[3, 0, 2], [-3, 2, 0], [-3, 0, 2]], "nearest_image_Å": 12.8}, "run_times": ["r²SCAN relaxation in VASP, with core levels and a triplet's single point (144 atoms): 1,237 s on 16 vCPUs (AMD EPYC).", "r²SCAN relaxation of the perfect cell in VASP, with core levels and Bader charges (144 atoms): 364 s on 16 vCPUs (AMD EPYC).", "r²SCAN single point in VASP, and its Bader charges in critic2, 2 runs (144 atoms): 256 to 269 s each on 16 vCPUs (AMD EPYC).", "r²SCAN single points without a core hole and with each, in VASP, from a semilocal warm-up, 3 runs (144 atoms): 408 to 1,586 s each on 16 vCPUs (AMD EPYC, Intel Xeon).", "HSE06 single point without a core hole, in VASP, from a semilocal warm-up, 2 runs (144 atoms): 1,657 to 1,956 s each on 16 vCPUs (AMD EPYC).", "HSE06 single point with a core hole, in VASP, from a semilocal warm-up, 4 runs (144 atoms): 1,965 to 10,983 s each on 16 vCPUs (AMD EPYC).", "PBEsol single points without a core hole and with each, in VASP, from a semilocal warm-up, 3 runs (144 atoms): 265 to 583 s each on 16 vCPUs (AMD EPYC, Intel Xeon).", "PBEsol single point without a core hole, in VASP, from a semilocal warm-up (144 atoms): 177 s on 16 vCPUs (AMD EPYC)."]}